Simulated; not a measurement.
{"molecule": "WCpH2", "what": "The cross section and rate for the ionisation of (cyclopentadienyl)dihydridotungsten by electrons, with its polarisability, in the gas", "formula": "C5H7W", "ligands": {"Cp": "cyclopentadienyl"}, "about": "Each species is calculated as one molecule in vacuum, in its lowest form found. Molecules are chosen to fill series, and some have never been made.", "series": ["The ions of MCpH2, in the gas", "The ions of WH2X, in the gas", "The ions of WCpₙH2, in the gas", "The ions of WCp₃₋ₙHₙ, in the gas", "The ions of WCpHₙ, in the gas"], "method": {"structure": "The lowest form found of the neutral, a quartet, from starts that the learned potential OrbMol-v2 proposed. It was relaxed in ωB97X-D3(BJ), in PySCF.", "cross_section": "The binary-encounter-Bethe (BEB) model of Kim and Rudd (Phys. Rev. A 50, 3954), a formula with no fitted constant, on the binding and kinetic energies of Hartree–Fock orbitals from PySCF 2.15.1. Those are in def2-TZVP. The level with the largest share (92%) of the orbital that ωB97X-D3(BJ)'s ion lacks is moved to ωB97M-V's vertical ionisation energy, as is any that lies above that, and the others keep Hartree–Fock's energies, which are often too deep. The rates depend strongly on those levels, so they're rougher than the peak. It's the total over all the ions that a collision gives, but leaves out excitation followed by autoionisation. Orbitals of like energies are listed together. Atoms beyond Ne have that basis uncontracted, and SBKJC core potentials, after Huo and Kim (Chem. Phys. Lett. 319, 576). Ionisation from those cores is left out.", "on_G₀W₀'s_levels": "The same sum, on ωB97X-D3(BJ)'s orbitals in that basis, with their binding energies from PySCF's G₀W₀ (density-fitted, by analytic continuation), and with no level moved. Each estimates a band of the photoelectron spectrum, without spin–orbit coupling, though beyond about 20 eV a real band often breaks up into satellites. Levels that DFT puts deeper than 40 eV only keep DFT's energies, and are marked so. A level's make-up is Löwdin's, in the free atoms' orbitals. Each spin has levels of its own, which only roughly stand for the ion's multiplets.", "dipole_and_polarisability": "ωB97M-V without its VV10 term, in PySCF, with all electrons in x2c-TZVPPall and diffuse functions. The polarisability is the electronic part alone, from the dipole in small static fields."}, "checks_against_measurements": ["On 1 measured peak cross section of a transition metal's compound, BEB on Hartree–Fock's levels is off by 0.30 Å² (2.0%), but that is too few to judge. BEB on G₀W₀'s levels is off by 9.7%.", "The rates, and the cross sections away from the peak, aren't checked.", "On 23 measured first photoelectron bands of transition metals' compounds (mostly closed shells), G₀W₀ is off by a mean of 0.25 eV (2.6%) and at most 0.7 eV, which passes the limit of 5% that was set beforehand. Their deeper levels aren't checked.", "On 16 measured polarisabilities (of hydrides, halides, three metallocenes and OsO4), ωB97M-V is off by a mean of 0.31 Å³ (3.6%), which passes the limit of 6% that was set beforehand, as do its trends. It had no case like this one, so this counts as unchecked."], "doubts": ["Some of these results are doubtful; see the notes after them."], "vertical_ionisation_energy_eV": {"ωB97M-V": 7.41, "PBE0-D3(BJ)": 7.41, "r²SCAN-D4": 7.4, "B2GP-PLYP-D3(BJ)": 7.35, "CCSD(T)": 7.45}, "Hartree–Fock_orbitals_[binding_eV,kinetic_eV,electrons]": [[8.7, 35.5, 1, "moved to the ionisation energy"], [9.6, 24.3, 2], [9.9, 43.6, 1], [10.2, 40.6, 1], [10.5, 30.7, 1], [10.8, 30.9, 1], [11.0, 16.9, 1], [11.2, 25.2, 1], [11.7, 25.9, 1], [11.8, 28.8, 1], [15.3, 36.6, 4], [15.9, 24.9, 2], [16.0, 33.8, 3], [16.2, 33.4, 1], [20.2, 26.2, 2], [21.1, 35.9, 4], [27.2, 41.3, 4], [32.9, 38.5, 2], [50.4, 50.9, 2], [51.5, 49.7, 1], [55.3, 49.1, 3], [91.7, 37.0, 1], [94.8, 36.2, 1], [306.7, 435.9, 10]], "BEB_cross_section_Å²": {"8 eV": 0.0727, "10 eV": 0.4, "12 eV": 1.49, "15 eV": 3.57, "20 eV": 7.08, "30 eV": 12.0, "50 eV": 15.8, "70 eV": 16.5, "100 eV": 15.9, "200 eV": 12.5, "500 eV": 7.28, "1000 eV": 4.41}, "its_peak": {"eV": 70, "Å²": 16.5}, "BEB_rate_coefficient_for_Maxwellian_electrons_m³_per_s": {"kT = 2 eV": {"value": 7.8e-16, "with_the_methods'_highest_and_lowest_ionisation_energies": [7.8e-16, 8e-16]}, "kT = 3 eV": {"value": 5.1e-15, "with_the_methods'_highest_and_lowest_ionisation_energies": [5e-15, 5.1e-15]}, "kT = 5 eV": {"value": 2.8e-14, "with_the_methods'_highest_and_lowest_ionisation_energies": [2.8e-14, 2.8e-14]}, "kT = 10 eV": {"value": 1.3e-13, "with_the_methods'_highest_and_lowest_ionisation_energies": [1.3e-13, 1.3e-13]}}, "on_G₀W₀'s_levels": {"G₀W₀_levels_[binding_eV,kinetic_eV,electrons,make-up]": [[7.3, 38.7, 1, "77% W 5d"], [8.0, 42.4, 1, "92% W 5d"], [8.5, 38.8, 1, "80% W 5d"], [9.2, 24.1, 1, "50% C 2p, 43% H 1s"], [9.4, 24.3, 1, "49% C 2p, 42% H 1s"], [10.2, 32.6, 1, "81% C 2p"], [10.3, 18.0, 1, "63% H 1s, 20% W 6s"], [10.6, 31.5, 2, "58% C 2p, 28% W 5d"], [10.8, 22.2, 1, "52% H 1s, 22% W 5d"], [11.1, 31.3, 1, "40% C 2p, 39% W 5d"], [14.0, 37.1, 4, "78% C 2p"], [14.3, 25.8, 1, "84% C 2p"], [14.6, 25.6, 1, "81% C 2p"], [14.7, 34.4, 4, "68% C 2p, 27% H 1s"], [18.4, 26.6, 2, "55% C 2p, 29% H 1s"], [18.8, 36.7, 4, "48% C 2p, 26% C 2s"], [23.4, 42.2, 4, "55% C 2s, 29% C 2p"], [27.9, 39.0, 2, "62% C 2s, 24% C 2p"], [47.2, 50.3, 3, "98% W 5p", "DFT's"], [49.2, 49.6, 3, "98% W 5p", "DFT's"], [84.0, 37.2, 2, "97% W 5s", "DFT's"], [280.7, 435.4, 10, "99% C 1s", "DFT's"]], "BEB_cross_section_Å²": {"8 eV": 0.0843, "10 eV": 0.784, "12 eV": 2.28, "15 eV": 4.74, "20 eV": 8.91, "30 eV": 14.4, "50 eV": 18.4, "70 eV": 18.9, "100 eV": 18.1, "200 eV": 14.0, "500 eV": 8.12, "1000 eV": 4.9}, "its_peak": {"eV": 67, "Å²": 18.9}, "BEB_rate_coefficient_for_Maxwellian_electrons_m³_per_s": {"kT = 2 eV": 1.2e-15, "kT = 3 eV": 7e-15, "kT = 5 eV": 3.6e-14, "kT = 10 eV": 1.5e-13}, "agreement": "Its first level, at 7.30 eV, is 2% below ωB97M-V's vertical ionisation energy without its spin–orbit shift. Its peak is 15% above that on Hartree–Fock's levels, and its rate at kT = 3 eV is 38% above theirs."}, "in_ωB97M-V": {"dipole_moment_D": 3.99, "mean_polarisability_Å³": 14.3}, "atoms_in_ωB97X-D3(BJ)_Å": "W 0.000 0.000 0.000; C -0.359 -0.505 2.233; C -1.635 -0.168 1.699; C -1.921 -1.110 0.672; C -0.870 -2.088 0.643; C 0.094 -1.715 1.608; H 0.166 0.036 3.021; H -2.251 0.684 1.985; H -2.812 -1.118 0.043; H -0.818 -2.950 -0.021; H 1.026 -2.236 1.824; H -0.187 1.688 -0.484; H 1.298 -0.391 -1.131", "notes_on_the_results": {"doubts": ["The methods disagree on the spin of WCpH2: the doublet is lower in B2GP-PLYP-D3(BJ), by up to 0.05 eV. The relaxed WCpH2 is taken as the quartet in every method."]}, "run_times": ["ωB97X-D3(BJ) relaxations of a neutral species, with its vibrations, and its single points in four functionals and with spin–orbit coupling, and its ions at that structure, its Hartree–Fock orbitals and its dipole in small fields, in PySCF (13 atoms): 1,138 s on 8 vCPUs (AMD EPYC).", "ωB97X-D3(BJ) single points of a neutral and its cation, with the neutral's Hartree–Fock orbitals and G0W0 levels, in PySCF (13 atoms): 82 s on 8 vCPUs (Intel Xeon)."]}